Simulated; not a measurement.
{"formula": "Ni9RuGa2", "space_group": "P4/mmm", "property": "magnetic ground state among collinear orders", "method": {"name": "r²SCAN", "program": "dft", "known_error": "On metals of V to Ni other than oxides and halides in our tests, it told rightly whether a magnet has a net moment or is an antiferromagnet in 82 of 96, made strong magnets' net moments 14% too large on average, and gave moments to 13 of 22 that have no magnetic order. Its competing phases and elements may have used any of our builds. Put on one zero, their energies agreed within 0.13 meV per atom in nine of ten, but about one magnetic run in fifty ended in another state."}, "notes": ["The moments are spins alone, and a site's is that within a sphere whose radius is about 0.4 of its atom's shortest bond.", "A label such as Ni1 counts that element's sites, in the structure's order.", "Moments that are too large can reverse the polarisation's sign, as they do in iron.", "In our tests r²SCAN made most magnetic metals' net moments too large, a few by over half. A weak moment can be several times too large, and even a large one may not be real."], "caution": "Some of these results are doubtful; see the notes after them.", "structure": {"cell": {"a": 3.567, "c": 10.606}, "sites": [["Ni", "1a", 0, 0, 0], ["Ni", "2e", 0, 0.5, 0.5], ["Ni", "2g", 0, 0, 0.3342], ["Ni", "4i", 0, 0.5, 0.1683], ["Ru", "1c", 0.5, 0.5, 0], ["Ga", "2h", 0.5, 0.5, 0.3363]], "relaxed_in": "r²SCAN", "starting_structure": "a calculated one, made by putting other elements into a structure from the Materials Project or the Crystallography Open Database and relaxing it with the learned potential PET-OMat"}, "values": {"magnetic_order": "ferromagnetic", "kind_of_order_is_decided_in_this_method": true, "net_moment_μB_per_formula_unit": 5.96, "magnetisation_T": 0.51, "site_moments_μB": {"Ni1": 0.78, "Ni2": 0.3, "Ni3": 0.43, "Ni4": 0.66, "Ru": 1.59}, "spin_polarisation_at_fermi_level_percent": -41, "list_of_orders": [{"order": "parallel spins", "energy_meV_per_magnetic_atom": 0}, {"order": "spins opposed in none of the Ni4–Ru pairs at 2.52 Å, none of the Ru–Ru pairs at 3.57 Å and all of the Ni4–Ni4 pairs at 7.04 Å", "energy_meV_per_magnetic_atom": 11.2}, {"order": "spins opposed in half of the Ni4–Ru pairs at 2.52 Å, half of the Ru–Ru pairs at 3.57 Å and none of the Ni4–Ni4 pairs at 7.04 Å (0.2 μB on only 2/5 of the Ni and 0.7 μB on Ru)", "energy_meV_per_magnetic_atom": 58}]}, "ground_state": {"method": "r²SCAN", "program": "dft", "energy_above_hull_meV_per_atom": 31}, "notes_on_the_results": {"notes": ["By their coarse meshes of k-points, the list's energies can be several meV off.", "The polarisation is averaged over about 0.1 eV, and is negative since it favours the minority spin.", "This is the lowest state found from 22 collinear starts. The list's distances and energies, per magnetic atom, are from rougher runs with fewer k-points, on the structure relaxed from parallel spins. With the two compared states relaxed and with the full k-points, the best other state lies 9.6 meV per magnetic atom higher. The list leaves out further states, from +60 up. The atoms that count as magnetic here are 5/9 of the Ni and all of the Ru.", "The ground state leaves out spin–orbit coupling, which is strong on Ru, and can change or remove the moments, and with them the order and any gap."]}}